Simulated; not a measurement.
{"formula": "YbCo2Al8", "space_group": "Pbam", "property": "electric field gradients and quadrupole couplings", "method": {"name": "r²SCAN", "program": "dft", "known_error": "In our tests on 74 crystals, 83 quadrupole couplings of various elements lay typically 10% from the measured ones, and within 25% four times in five, though small ones can be far off."}, "notes": ["The gradients are for atoms at rest. Vzz is the tensor's principal value of largest size. A coupling is the size of eQVzz/h, for the isotope's tabulated quadrupole moment Q (Stone, IAEA, INDC(NDS)-0833, 2021). A site's number counts its element's sites in the structure's order.", "Spin–orbit coupling is left out, which can move the gradients at and beside Yb. In our tests it moved some heavy elements' by next to nothing, and Bi's in Bi₂Se₃ by over half.", "The remaining notes are on the crystal's structure and ground state.", "r²SCAN binds trivalent Yb too weakly, by about 0.6 eV for each Yb atom beyond its usual error, and divalent YbCl₂ by 0.4, in our tests against measurement. It also puts Yb's filled 4f levels too high, which narrows the gap of a compound of divalent Yb or closes it."], "caution": "Some of these results are doubtful; see the notes after them.", "values": {"sites": {"Yb": {"Vzz_1e21_V_per_m2": null}, "Co1": {"Vzz_1e21_V_per_m2": -1.12, "asymmetry": 0.98, "isotope": "59Co", "quadrupole_coupling_size_MHz": 11.3, "highest_NQR_line_MHz": 2.18}, "Co2": {"Vzz_1e21_V_per_m2": -3.77, "asymmetry": 0.25, "isotope": "59Co", "quadrupole_coupling_size_MHz": 38.3, "highest_NQR_line_MHz": 8.16}, "Al1": {"Vzz_1e21_V_per_m2": -4.36, "asymmetry": 0.08, "Vzz_axis": "towards a neighbouring Co", "isotope": "27Al", "quadrupole_coupling_size_MHz": 15.5, "highest_NQR_line_MHz": 4.63}, "Al2": {"Vzz_1e21_V_per_m2": 4.38, "asymmetry": 0.52, "Vzz_axis": "at 89° to its shortest bond (to Co)", "isotope": "27Al", "quadrupole_coupling_size_MHz": 15.5, "highest_NQR_line_MHz": 4.45}, "Al3": {"Vzz_1e21_V_per_m2": -4.28, "asymmetry": 0.04, "Vzz_axis": "towards a neighbouring Co", "isotope": "27Al", "quadrupole_coupling_size_MHz": 15.2, "highest_NQR_line_MHz": 4.55}, "Al4": {"Vzz_1e21_V_per_m2": -4.2, "asymmetry": 0.29, "Vzz_axis": "towards a neighbouring Co", "isotope": "27Al", "quadrupole_coupling_size_MHz": 14.9, "highest_NQR_line_MHz": 4.39}, "Al5": {"Vzz_1e21_V_per_m2": 1.25, "asymmetry": 0.22, "Vzz_axis": "at 86° to its shortest bond (to Co)", "isotope": "27Al", "quadrupole_coupling_size_MHz": 4.44, "highest_NQR_line_MHz": 1.32}, "Al6": {"Vzz_1e21_V_per_m2": 1.26, "asymmetry": 0.72, "Vzz_axis": "at 86° to its shortest bond (to Co)", "isotope": "27Al", "quadrupole_coupling_size_MHz": 4.48, "highest_NQR_line_MHz": 1.24}, "Al7": {"Vzz_1e21_V_per_m2": 1.57, "asymmetry": 0.55, "Vzz_axis": "at 84° to its shortest bond (to Co)", "isotope": "27Al", "quadrupole_coupling_size_MHz": 5.57, "highest_NQR_line_MHz": 1.59}, "Al8": {"Vzz_1e21_V_per_m2": 2.23, "asymmetry": 0.15, "Vzz_axis": "at 82° to its shortest bond (to Co)", "isotope": "27Al", "quadrupole_coupling_size_MHz": 7.89, "highest_NQR_line_MHz": 2.36}, "Al9": {"Vzz_1e21_V_per_m2": 2.57, "asymmetry": 0.16, "Vzz_axis": "at 82° to its shortest bond (to Co)", "isotope": "27Al", "quadrupole_coupling_size_MHz": 9.13, "highest_NQR_line_MHz": 2.72}}}, "structure": {"cell": {"a": 12.295, "b": 14.282, "c": 3.926}, "sites": [["Yb", "4g", 0.1585, 0.181, 0], ["Co", "4g", 0.0344, 0.593, 0], ["Co", "4g", 0.1502, 0.9023, 0], ["Al", "2a", 0, 0, 0], ["Al", "2d", 0, 0.5, 0.5], ["Al", "4g", 0.096, 0.7461, 0], ["Al", "4g", 0.1611, 0.4551, 0], ["Al", "4h", 0.0245, 0.8673, 0.5], ["Al", "4h", 0.0479, 0.3199, 0.5], ["Al", "4h", 0.1609, 0.6206, 0.5], ["Al", "4h", 0.1679, 0.0078, 0.5], ["Al", "4h", 0.2354, 0.8255, 0.5]], "relaxed_in": "r²SCAN", "starting_structure": "a measured one from the Crystallography Open Database"}, "ground_state": {"method": "r²SCAN", "program": "dft", "energy_above_hull_meV_per_atom": 0, "magnetic_order": "none"}, "notes_on_the_results": {"notes": ["In 10²¹ V/m², Vzz comes out as −9.96 (asymmetry 0.37) at Yb. That isn't given as a value, since the f shell may be partly filled, and this calculation can't be relied on for which of its orbitals are filled.", "By Löwdin's projections, Al1's p orbital along the axis of Vzz holds 0.83 electrons, and the two across it 0.67 each on average; Al2's p orbital along the axis of Vzz holds 0.63 electrons, and the two across it 0.83 each on average; Al3's p orbital along the axis of Vzz holds 0.83 electrons, and the two across it 0.68 each on average. These counts move charge from anions to cations, so they compare only between sites with like neighbours, and to about 0.03 electron. In our tests such counts followed large changes of a gradient, but not always those of about 10%.", "At Co1 and Co2, a coarser mesh of k-points may change the gradient by up to a quarter, or by 0.04 × 10²¹ V/m² where it is small.", "Where the asymmetry is near 1, Vzz's sign and axis say little.", "The remaining notes are on the crystal's structure and ground state.", "Spin–orbit coupling takes the ground state's density of states at the Fermi level from 0.25 to 0.36 per eV per atom."]}, "run_times": {"this_property": ["r²SCAN single point with electric field gradients, 2 runs (44 atoms): 43 s (108 k-points) and 63 s (162 k-points) on 16 vCPUs (AMD EPYC).", "r²SCAN single point (44 atoms, 132 k-points): 65 s on 16 vCPUs (AMD EPYC).", "Together these used 46 vCPU-minutes."]}}